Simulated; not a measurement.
{"formula": "CdSnAsP", "space_group": "Cc", "property": "dielectric response", "method": {"name": "r²SCAN perturbation theory for the field, and r²SCAN+rVV10 finite displacements for the vibrations, at 0 K", "program": "dft", "known_error": "In our tests against measurements, in r²SCAN, electronic permittivities of main-group and closed-shell compounds were typically 4% too high (65 crystals), and static ones under 20 were 4% off (85, mostly measured at room temperature)."}, "notes": ["In our tests on crystals that have gaps under 1.5 eV and no Pb or Bi, the electronic permittivity was up to 40% off.", "The indices and the reflectance, at normal incidence, hold well below the gap and above the vibrations, and the polarisability is by Clausius and Mossotti's relation. A single permittivity is a mean over directions, and the single index and the reflectance follow from the mean electronic permittivity. The principal indices are listed lowest first, and the birefringence is their spread.", "Tensors have x along a and y in the plane of a and b, and a Born tensor is that of the atom at its site's listed position, with a row for each direction of the field.", "The listed frequencies are harmonic, at Γ and transverse, with each degenerate set given once. Stability away from Γ wasn't calculated.", "The static permittivity is for a cell that keeps its shape, so it leaves out any part from a piezoelectric strain.", "The values leave out spin–orbit coupling."], "caution": "Some of these results are doubtful; see the notes after them.", "structure": {"cell": {"a": 8.501, "b": 8.502, "c": 7.228, "beta": 125.65}, "sites": [["Cd", "4a", 0, 0.1354, 0], ["Sn", "4a", 0.0113, 0.3777, 0.5008], ["As", "4a", 0.1341, 0.1243, 0.7497], ["P", "4a", 0.1296, 0.3808, 0.2514]], "relaxed_in": "r²SCAN+rVV10", "starting_structure": "a calculated one from the Open Quantum Materials Database"}, "values": {"static_permittivity": 15.0, "electronic_permittivity": 12.3, "ionic_permittivity": 2.71, "refractive_index": 3.51, "principal_refractive_indices": [3.476, 3.477, 3.568], "birefringence": 0.092, "reflectance_below_the_gap": 0.309, "electronic_polarisability_Å3_per_formula_unit": 20.0, "static_permittivity_tensor": [[14.8, 0, -0.1], [0, 14.8, 0], [-0.1, 0, 15.4]], "electronic_permittivity_tensor": [[12.1, 0, -0.1], [0, 12.1, 0], [-0.1, 0, 12.7]], "born_charges_e": [{"site": "Cd", "mean": 2.14, "tensor": [[2.23, -0.11, -0.03], [0.09, 2.23, -0.07], [-0.05, -0.07, 1.95]]}, {"site": "Sn", "mean": 2.58, "tensor": [[2.51, -0.38, -0.01], [0.38, 2.51, 0.07], [0.06, -0.02, 2.71]]}, {"site": "As", "mean": -2.13, "tensor": [[-2.18, 0.09, -0.12], [0.12, -2.17, 0.04], [-0.06, -0.09, -2.03]]}, {"site": "P", "mean": -2.59, "tensor": [[-2.56, -0.12, 0.17], [-0.1, -2.57, 0.23], [0.05, 0.19, -2.63]]}], "infrared_active_frequencies_cm-1": [49, 49, 68, 71, 84, 85, 141, 141, 169, 190, 193, 204, 214, 224, 232, 281, 284, 300, 321, 327, 335], "permittivity_that_each_adds": [0.0, 0.02, 0.0, 0.02, 0.01, 0.03, 0.1, 0.1, 0.0, 0.1, 0.39, 0.09, 0.05, 0.18, 0.34, 0.21, 0.33, 0.26, 0.21, 0.03, 0.25], "other_optical_frequencies_cm-1": [], "highest_polar_longitudinal_frequency_cm-1": 346}, "ground_state": {"method": "r²SCAN+rVV10", "program": "dft", "energy_above_hull_meV_per_atom": 2, "magnetic_order": "none"}, "notes_on_the_results": {"notes": ["The least direct gap is only 0.38 eV in r²SCAN, whose gaps are usually too narrow, so the electronic permittivity and the figures that follow from it may be too large. In our tests r²SCAN's ε∞ was 7% above measurement in GaAs, but 29% in Cu₂O, whose band edge has d states.", "Of the 2.71 that the ions add to the mean permittivity, 0.39 comes from the vibration at 193 cm⁻¹ (kinetic energy 70% As and 27% Cd), 0.34 from that at 232 cm⁻¹ (64% As and 35% Sn) and 0.33 from that at 284 cm⁻¹ (84% P and 13% Cd). The lowest vibration that adds 0.1 or more is at 141 cm⁻¹ (54% Cd and 39% Sn), and adds 0.10. The polar vibrations' mean frequency, weighted by what each adds and taken over inverse squares, is 228 cm⁻¹. That leaves out those under 141 cm⁻¹, which together add only 0.08.", "The lowest optical vibration's kinetic energy is 62% Cd, 19% As and 14% Sn, and the highest one's 85% P and 14% Sn.", "The remaining notes are on the crystal's structure and ground state.", "In r²SCAN+rVV10, a gap as narrow as this crystal's is often half the real one, or less."]}, "run_times": {"this_property": ["r²SCAN+rVV10 finite-difference Γ-point phonons with their ground state (8 atoms, 180 k-points): 3.4 min on 16 vCPUs (AMD EPYC).", "r²SCAN DFPT permittivity and Born charges with their ground state (8 atoms, 180 k-points, further k-points of its own for the field's response): 2.5 min on 16 vCPUs (AMD EPYC).", "Together these used 94 vCPU-minutes."]}}